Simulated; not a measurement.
{"formula": "Li2Te", "space_group": "Fm-3m", "property": "relaxed structure and ground state", "method": {"name": "r²SCAN+rVV10", "program": "dft", "spin_orbit_shift_from": {"band gap": "r²SCAN+rVV10+SOC", "formation energy": "r²SCAN+rVV10+SOC"}, "in_general": "The crystal is relaxed with density functional theory in a plane-wave PAW code, using r²SCAN+rVV10, with spin. That is r²SCAN, a meta-GGA functional, with the nonlocal rVV10 term for dispersion forces. DFT starts from a learned potential's guess (PET-MAD or PET-OMat) where that lies near the starting structure, and from the starting structure too where the guess goes far. A few collinear magnetic orders are tried wherever a moment survives, and the relaxation keeps the starting symmetry unless such an order lowers it. All this is at 0 K, for perfectly ordered crystals, without zero-point energy, spin–orbit coupling or a Hubbard U."}, "structure": {"cell": {"a": 6.481}, "sites": [["Li", "8c", 0.25, 0.25, 0.25], ["Te", "4a", 0, 0, 0]], "relaxed_in": "r²SCAN+rVV10", "starting_structure": "a measured one from the Crystallography Open Database", "before_relaxation": {"space_group": "Fm-3m", "cell": {"a": 6.504}, "sites": [["Li", "8c", 0.25, 0.25, 0.25], ["Te", "4a", 0, 0, 0]]}}, "values": {"volume_Å3_per_atom": 22.68, "density_g_per_cm3": 3.45, "formation_energy_eV_per_atom": -1.178, "cohesive_energy_eV_per_atom": 3.09, "band_gap_eV": 2.86, "least_direct_gap_eV": 3.82, "formation_energy_with_spin_orbit_eV_per_atom": -1.171, "band_gap_with_spin_orbit_eV": 2.59, "magnetic_order": "none"}, "measured": ["Measured at an unlisted temperature: a = 6.504 Å (Zintl et al., Zeitschrift für Elektrochemie und angewandte physikalische Chemie 40, 588, 1934; COD 1010875). Cells that old were often given in kX units, and so may be 0.2% too short. The relaxed volume is 1.1% smaller."], "notes_on_the_results": {"notes": ["Relaxed Li₂Te: space group Fm-3m, 3 atoms in the primitive cell, 22.68 Å³ per atom, 3.45 g/cm³", "Neighbours: Li has 4 Te at 2.81 Å [LiTe₄ tetrahedron]. Te has 8 Li at 2.81 Å [TeLi₈ cube]. The shortest Li–Li distance is 3.24 Å.", "Formation energy: −1.178 eV per atom, from bcc Li (space group Im-3m) and trigonal Te (space group P3_121).", "Magnetism: no moments survive from a start with parallel spins.", "Band gap (r²SCAN+rVV10): 2.86 eV, indirect, from Γ to X. The least direct gap is 3.82 eV, at Γ.", "Band gap in r²SCAN+rVV10, with spin–orbit coupling: 2.59 eV, against 2.86 eV without it. With it the least direct gap is 3.56 eV.", "In r²SCAN+rVV10 the coupling raises the formation energy by 0.007 eV per atom, to −1.171."]}, "run_times": {"this_calculation": ["r²SCAN+rVV10 single point, 3 runs (3 atoms): from 4 s (5×5×5 k-mesh) to 6 s (5×5×5 k-mesh, spin-polarised) on 4 vCPUs, summing to 15 s.", "r²SCAN+rVV10 relaxation (3 atoms, 5×5×5 k-mesh, 4 steps): 6 s on 4 vCPUs (AMD EPYC).", "r²SCAN+rVV10 single point with band energies, 3 runs (3 atoms, 5×5×5 k-mesh): from 4 s (bands at 47 k-points) to 4 s (bands at 6 k-points) on 4 vCPUs, summing to 12 s.", "r²SCAN+rVV10+SOC single point with band energies, 2 runs (3 atoms, 5×5×5 k-mesh): 5 s (bands at 9 k-points) and 5 s (with a search for the band edges over many further k-points) on 4 vCPUs (AMD EPYC).", "Together these used 2.9 vCPU-minutes."]}}